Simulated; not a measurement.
{"formula": "C28H36N2O4S2", "space_group": "P-1", "property": "electric field gradients and quadrupole couplings", "method": {"name": "r²SCAN+rVV10", "program": "dft", "known_error": "In our tests on 74 crystals, 83 quadrupole couplings of various elements lay typically 10% from the measured ones, and within 25% four times in five, though small ones can be far off."}, "notes": ["The gradients are for atoms at rest. Vzz is the tensor's principal value of largest size. A coupling is the size of eQVzz/h, for the isotope's tabulated quadrupole moment Q (Stone, IAEA, INDC(NDS)-0833, 2021). A site's number counts its element's sites in the structure's order.", "Our tests had no ²H, and no ¹⁴N in a molecule. Where water or a CH₃, NH₃ or NH₄ group turns, a measured coupling is an average, and can be far smaller.", "The remaining notes are on the crystal's structure and ground state.", "In a crystal of molecules, the gap in r²SCAN+rVV10 was typically 35 to 45% narrower than by G₀W₀ in our tests."], "caution": "Some of these results are doubtful; see the notes after them.", "structure": {"cell": {"a": 4.827, "b": 8.577, "c": 16.007, "alpha": 73.79, "beta": 83.6, "gamma": 75.6}, "sites": [["C", "2i", 0.0122, 0.288, 0.1699], ["C", "2i", 0.0136, 0.8052, 0.8961], ["C", "2i", 0.1572, 0.7092, 0.5354], ["C", "2i", 0.2431, 0.1927, 0.2346], ["C", "2i", 0.2313, 0.7049, 0.9644], ["C", "2i", 0.2539, 0.7945, 0.0322], ["C", "2i", 0.313, 0.7188, 0.4585], ["C", "2i", 0.3539, 0.6367, 0.3874], ["C", "2i", 0.3566, 0.1712, 0.6444], ["C", "2i", 0.3502, 0.3407, 0.7509], ["C", "2i", 0.4604, 0.7721, 0.1752], ["C", "2i", 0.4443, 0.9303, 0.4995], ["C", "2i", 0.4643, 0.6903, 0.102], ["C", "2i", 0.4791, 0.8398, 0.4382], ["H", "2i", 0.0164, 0.6268, 0.5663], ["H", "2i", 0.0548, 0.4101, 0.1352], ["H", "2i", 0.0418, 0.8288, 0.0637], ["H", "2i", 0.0708, 0.9234, 0.8614], ["H", "2i", 0.1966, 0.1612, 0.0712], ["H", "2i", 0.1938, 0.0747, 0.2725], ["H", "2i", 0.1952, 0.6864, 0.7949], ["H", "2i", 0.1741, 0.5858, 0.9974], ["H", "2i", 0.1249, 0.3371, 0.7646], ["H", "2i", 0.2624, 0.264, 0.2799], ["H", "2i", 0.2409, 0.8018, 0.2022], ["H", "2i", 0.3154, 0.9128, 0.0001], ["H", "2i", 0.3192, 0.3363, 0.9279], ["H", "2i", 0.3683, 0.4695, 0.7392], ["H", "2i", 0.4528, 0.1638, 0.2016], ["H", "2i", 0.4104, 0.5687, 0.13], ["H", "2i", 0.4424, 0.6719, 0.9323], ["H", "2i", 0.4748, 0.1089, 0.8494], ["O", "2i", 0.181, 0.096, 0.6854], ["O", "2i", 0.24, 0.5335, 0.3755], ["N", "2i", 0.4403, 0.296, 0.6696], ["S", "2i", 0.2123, 0.8523, 0.584]], "relaxed_in": "r²SCAN+rVV10", "starting_structure": "a measured one from the Crystallography Open Database"}, "values": {"sites": {"C1": {"Vzz_1e21_V_per_m2": -0.31, "asymmetry": 0.4}, "C2": {"Vzz_1e21_V_per_m2": -0.33, "asymmetry": 0.23}, "C3": {"Vzz_1e21_V_per_m2": -2.82, "asymmetry": 0.4}, "C4": {"Vzz_1e21_V_per_m2": 0.44, "asymmetry": 0.67}, "C5": {"Vzz_1e21_V_per_m2": -0.28, "asymmetry": 0.49}, "C6": {"Vzz_1e21_V_per_m2": -0.25, "asymmetry": 0.7}, "C7": {"Vzz_1e21_V_per_m2": 1.6, "asymmetry": 0.46}, "C8": {"Vzz_1e21_V_per_m2": 3.3, "asymmetry": 0.63}, "C9": {"Vzz_1e21_V_per_m2": 3.07, "asymmetry": 0.69}, "C10": {"Vzz_1e21_V_per_m2": 3.41, "asymmetry": 0.27}, "C11": {"Vzz_1e21_V_per_m2": 0.72, "asymmetry": 0.75}, "C12": {"Vzz_1e21_V_per_m2": -1.77, "asymmetry": 0.17}, "C13": {"Vzz_1e21_V_per_m2": -0.34, "asymmetry": 0.81}, "C14": {"Vzz_1e21_V_per_m2": 1.36, "asymmetry": 0.87}, "H1": {"Vzz_1e21_V_per_m2": 2.64, "asymmetry": 0.06, "isotope": "2H", "quadrupole_coupling_size_MHz": 0.182, "highest_NQR_line_MHz": 0.14}, "H2": {"Vzz_1e21_V_per_m2": 2.73, "asymmetry": 0.02, "isotope": "2H", "quadrupole_coupling_size_MHz": 0.189, "highest_NQR_line_MHz": 0.142}, "H3": {"Vzz_1e21_V_per_m2": 2.71, "asymmetry": 0.03, "isotope": "2H", "quadrupole_coupling_size_MHz": 0.187, "highest_NQR_line_MHz": 0.141}, "H4": {"Vzz_1e21_V_per_m2": 2.7, "asymmetry": 0.02, "isotope": "2H", "quadrupole_coupling_size_MHz": 0.186, "highest_NQR_line_MHz": 0.14}, "H5": {"Vzz_1e21_V_per_m2": 2.71, "asymmetry": 0.03, "isotope": "2H", "quadrupole_coupling_size_MHz": 0.188, "highest_NQR_line_MHz": 0.142}, "H6": {"Vzz_1e21_V_per_m2": 2.77, "asymmetry": 0.02, "isotope": "2H", "quadrupole_coupling_size_MHz": 0.192, "highest_NQR_line_MHz": 0.145}, "H7": {"Vzz_1e21_V_per_m2": 2.74, "asymmetry": 0.02, "isotope": "2H", "quadrupole_coupling_size_MHz": 0.189, "highest_NQR_line_MHz": 0.143}, "H8": {"Vzz_1e21_V_per_m2": 2.71, "asymmetry": 0.03, "isotope": "2H", "quadrupole_coupling_size_MHz": 0.187, "highest_NQR_line_MHz": 0.142}, "H9": {"Vzz_1e21_V_per_m2": 2.73, "asymmetry": 0.06, "isotope": "2H", "quadrupole_coupling_size_MHz": 0.189, "highest_NQR_line_MHz": 0.145}, "H10": {"Vzz_1e21_V_per_m2": 2.77, "asymmetry": 0.01, "isotope": "2H", "quadrupole_coupling_size_MHz": 0.191, "highest_NQR_line_MHz": 0.144}, "H11": {"Vzz_1e21_V_per_m2": 2.66, "asymmetry": 0.04, "isotope": "2H", "quadrupole_coupling_size_MHz": 0.184, "highest_NQR_line_MHz": 0.14}, "H12": {"Vzz_1e21_V_per_m2": 2.72, "asymmetry": 0.02, "isotope": "2H", "quadrupole_coupling_size_MHz": 0.188, "highest_NQR_line_MHz": 0.142}, "H13": {"Vzz_1e21_V_per_m2": 2.72, "asymmetry": 0.02, "isotope": "2H", "quadrupole_coupling_size_MHz": 0.188, "highest_NQR_line_MHz": 0.142}, "H14": {"Vzz_1e21_V_per_m2": 2.69, "asymmetry": 0.07, "isotope": "2H", "quadrupole_coupling_size_MHz": 0.186, "highest_NQR_line_MHz": 0.143}, "H15": {"Vzz_1e21_V_per_m2": 2.81, "asymmetry": 0.02, "isotope": "2H", "quadrupole_coupling_size_MHz": 0.194, "highest_NQR_line_MHz": 0.146}, "H16": {"Vzz_1e21_V_per_m2": 2.7, "asymmetry": 0.03, "isotope": "2H", "quadrupole_coupling_size_MHz": 0.186, "highest_NQR_line_MHz": 0.141}, "H17": {"Vzz_1e21_V_per_m2": 2.72, "asymmetry": 0.02, "isotope": "2H", "quadrupole_coupling_size_MHz": 0.188, "highest_NQR_line_MHz": 0.142}, "H18": {"Vzz_1e21_V_per_m2": 2.73, "asymmetry": 0.02, "isotope": "2H", "quadrupole_coupling_size_MHz": 0.189, "highest_NQR_line_MHz": 0.143}, "O1": {"Vzz_1e21_V_per_m2": -15.5, "asymmetry": 0.02, "isotope": "17O", "quadrupole_coupling_size_MHz": 9.57, "highest_NQR_line_MHz": 2.87}, "O2": {"Vzz_1e21_V_per_m2": -15.1, "asymmetry": 0.07, "isotope": "17O", "quadrupole_coupling_size_MHz": 9.36, "highest_NQR_line_MHz": 2.81}, "N": {"Vzz_1e21_V_per_m2": -6.69, "asymmetry": 0.07, "Vzz_axis": "at 88° to its shortest bond (to C)", "isotope": "14N", "quadrupole_coupling_size_MHz": 3.31, "highest_NQR_line_MHz": 2.54}, "S": {"Vzz_1e21_V_per_m2": 17.6, "asymmetry": 0.37, "isotope": "33S", "quadrupole_coupling_size_MHz": 29.5, "highest_NQR_line_MHz": 15.1}}}, "ground_state": {"method": "r²SCAN+rVV10", "program": "dft", "energy_above_hull_meV_per_atom": 130, "magnetic_order": "none"}, "notes_on_the_results": {"notes": ["By Löwdin's projections, N's p orbital along the axis of Vzz holds 1.53 electrons, and the two across it 1.19 each on average. These counts move charge from anions to cations, so they compare only between sites with like neighbours, and to about 0.03 electron. In our tests such counts followed large changes of a gradient, but not always those of about 10%.", "Where the asymmetry is near 1, Vzz's sign and axis say little.", "The remaining notes are on the crystal's structure and ground state.", "Its volume ends 6% smaller than in the measured structure from which it began. The calculation leaves out thermal and zero-point expansion."]}, "run_times": {"this_property": ["r²SCAN+rVV10 single point with electric field gradients (72 atoms, 80 k-points): 35 s on 16 vCPUs (AMD EPYC).", "r²SCAN+rVV10 single point (72 atoms, 80 k-points): 53 s on 16 vCPUs (AMD EPYC).", "Together these used 23 vCPU-minutes."]}}